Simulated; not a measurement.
{"formula": "Zn2P2S6", "space_group": "C2/m", "property": "point defect", "of": {"defect": "P vacancy"}, "method": {"name": "HSE06 supercell at one k-point, with the atoms held where r²SCAN+rVV10 left them after a search in PBEsol, and corrected for its size", "program": "VASP 6.6.1, with our DFT code for the band gap and the permittivities, and pydefect 0.10.1 for the correction"}, "notes": ["Charges from +3 to −3 were calculated, in a supercell of 50 atoms whose images lie 10.2 Å apart. There, at one mean-value k-point, away from Γ, VASP relaxed 22 defect structures with PBEsol, and then, with r²SCAN+rVV10, the best at each charge that the defect held. A relaxation stops, often at its first step in the second functional, once it is predicted to gain under 4 meV more in the first or 8 meV in the second, and that gain is counted. One that runs out of steps may have up to 50 meV left. The size correction (after Kumagai and Oba) uses a static permittivity of 5.0 to 18.0 by axis.", "VASP then ran HSE06 on six of the defect's structures and on the perfect cell, with the atoms held. Those are the states that were stable in r²SCAN or might become so, and the hybrid hasn't tested any other charge. The valence-band top is the perfect cell's highest level, moved by r²SCAN's step from its k-point to the true top, and the gap of 3.2 eV is HSE06's by our DFT code.", "The remaining notes are on the crystal's structure and ground state.", "The gap in r²SCAN+rVV10 is typically 20 to 30% too narrow, by our tests."], "caution": "Some of these results are doubtful; see the notes after them.", "structure": {"cell": {"a": 5.946, "b": 10.297, "c": 6.758, "beta": 106.93}, "sites": [["Zn", "4g", 0, 0.1674, 0], ["P", "4i", 0.4434, 0, 0.8303], ["S", "4i", 0.2505, 0, 0.2462], ["S", "8j", 0.2474, 0.3345, 0.2474]], "relaxed_in": "r²SCAN+rVV10", "starting_structure": "a calculated one from the Materials Project"}, "values": {"host_band_gap_eV": 3.18, "stable_charges": [1, 0, -1, -3], "transition_levels": [{"charges": "+1/0", "above_valence_band_eV": 1.89, "below_conduction_band_eV": 1.29}, {"charges": "0/-1", "above_valence_band_eV": 1.91, "below_conduction_band_eV": 1.27}, {"charges": "-1/-3", "above_valence_band_eV": 2.12, "below_conduction_band_eV": 1.05}]}, "ground_state": {"method": "r²SCAN+rVV10", "program": "our DFT code", "energy_above_hull_meV_per_atom": 0, "magnetic_order": "none"}, "notes_on_the_results": {"notes": ["As the Fermi level rises through the gap, the defect's charge goes from +1 to 0, then −1, then −3. (+1/0) lies 1.89 eV above the valence-band top and 1.29 eV below the conduction-band bottom. (0/−1) lies 1.91 eV above the valence-band top and 1.27 eV below the conduction-band bottom. (−1/−3) lies 2.12 eV above the valence-band top and 1.05 eV below the conduction-band bottom. It takes more than one electron at once (negative U), and there the charge −2 lies 0.58 eV higher.", "Counting from the valence-band top, the study from r²SCAN+rVV10's energies, in the same gap, has (+1/0) at 1.73 eV; (0/−1) at 1.93 eV; (−1/−3) at 1.99 eV.", "At a charge of +1, one S atom nearby moves 1.9 Å, into the empty site, and then has 2 S at 2.02 to 2.05 Å and 1 P at 2.24 Å. At a charge of 0, with one unpaired electron and 61% of the atoms' spin on one S, one S atom nearby moves 1.8 Å, into the empty site, and then has 1 S at 2.03 Å and 1 P at 2.13 Å. At a charge of −1, one S atom nearby moves 2.2 Å, into the empty site, and then has 1 S at 2.02 Å and 1 P at 2.15 Å, and 4 atoms have between them formed 1 S–S bond of 2.02 Å and 2 P–S bonds of 2.15 to 2.22 Å. At a charge of −3, one P atom nearby moves 1.1 Å, to lie between two empty sites, and then has 6 S at 2.28 Å.", "At a charge of −3 at least one starting structure didn't settle, or rearranged the whole cell, and is left out.", "At a charge of +1 it has in effect become S on P's site beside a vacancy of S. No barrier to that change was calculated, so a plain vacancy may persist, with other levels. Only the nearest neighbours are listed, so longer bonds may be left out.", "The charge 0 is stable by only 0.01 eV, which is within this method's error, so it may not be stable at all. HSE06 often makes so wide a gap too narrow, by a few tenths of an eV or, in the widest, by over 2 eV, so levels may lie further from one edge or both than is given, and one just inside the true gap may be missed."], "on_the_method": {"known_error": "This sort of defect wasn't checked systematically, but donors' levels deeper than 0.1 eV were 0.3 eV from measured ones on average, and anion vacancies' 0.5 eV."}}, "run_times": {"this_property": ["Our DFT code, r²SCAN single point, 2 runs (10 atoms): 4 s (48 k-points) and 12 s (192 k-points) on 4 vCPUs.", "Our DFT code, r²SCAN single point with band energies, 3 runs (10 atoms, 48 k-points): from 10 s (bands at 54 k-points) to 14 s (bands at 119 k-points) on 4 vCPUs, summing to 37 s.", "Our DFT code, HSE06 single point with band energies (10 atoms, 48 k-points, bands at 6 k-points): 75 s on 16 vCPUs (AMD EPYC).", "Our DFT code, r²SCAN single point with band energies (10 atoms, 100 k-points, bands at 4 k-points): 10 s on 4 vCPUs (AMD EPYC).", "Our DFT code, r²SCAN DFPT Γ-point phonons, permittivity and Born charges with their ground state (10 atoms, 84 k-points, further k-points of its own for the field's response): 5 s on one H100 GPU.", "pydefect, finite-size charge corrections, 30 runs: 2 to 3 s each on 4 vCPUs (AMD EPYC), summing to 83 s.", "Its runs, timed or not, include those on the perfect crystal, and the semilocal search for the defect's structures."]}}